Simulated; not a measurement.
{"formula": "RbNa2AgF8", "space_group": "P-1", "property": "refractive index and optical absorption", "method": {"name": "r²SCAN by independent particles, moved to HSE06's gap, without excitons, local fields, phonons or spin–orbit coupling", "program": "dft", "known_error": "We have no test on magnets, and in our tests on 54 other crystals with direct gaps over 1.2 eV, it missed the refractive index measured below the gap by 3% on average."}, "notes": ["The onsets share the error of HSE06's gap. We have no test on such magnets, and in our tests on 44 magnetic insulators of 3d metals HSE06 missed the measured gap by 0.7 eV on average.", "The remaining notes are on the crystal's structure and ground state.", "r²SCAN can choose the wrong magnetic order, or give one to a crystal that really has none."], "caution": "Some of these results are doubtful; see the notes after them.", "values": {"refractive_index_at_long_wavelengths": 1.67, "electronic_permittivity": 2.78, "refractive_index_at_589_nm": 1.75, "refractive_index_at_589_nm_by_polarisation": {"nearly perpendicular to the ac plane": 1.68, "at 14° from c": 1.74, "at 20° from a": 1.84}, "birefringence_at_long_wavelengths": 0.126, "birefringence_at_589_nm": 0.168, "abbe_number": null, "onset_of_direct_absorption_at_1_per_μm_eV": 2.38, "onset_above_band_gap_eV": 0.06, "onset_of_direct_absorption_at_10_per_μm_eV": 3.85, "direct_absorption_at_589_nm_per_μm": 0, "efficiency_of_an_ideal_solar_cell_0.5_μm_thick_by_direct_absorption_percent": 4.3}, "structure": {"cell": {"a": 4.961, "b": 4.856, "c": 7.731, "alpha": 95.36, "beta": 95.66, "gamma": 91.69}, "sites": [["Rb", "1a", 0, 0, 0], ["Na", "2i", 0.4662, 0.4772, 0.723], ["Ag", "1b", 0, 0, 0.5], ["F", "2i", 0.1553, 0.7821, 0.3178], ["F", "2i", 0.2345, 0.3095, 0.4653], ["F", "2i", 0.3038, 0.4972, 0.9988], ["F", "2i", 0.2906, 0.9086, 0.7029]], "relaxed_in": "r²SCAN", "starting_structure": "a calculated one from the Alexandria database"}, "ground_state": {"method": "r²SCAN", "program": "dft", "energy_above_hull_meV_per_atom": 52, "magnetic_order": "antiferromagnetic"}, "notes_on_the_results": {"notes": ["Every transition is moved up by 1.51 eV, which makes the least direct gap 2.36 eV, as in HSE06. The band gap in HSE06 is 2.32 eV, and without phonons nothing is absorbed between the two.", "The transition across r²SCAN's least direct gap is forbidden or nearly so: its Kane energy 2|p|²/m is under 0.01 eV. No transition at that point up to 3.0 eV higher has a mean Kane energy of 1 eV.", "Some polarisation reaches 1 per μm at 2.36 eV, but from 2.77 to 3.35 eV none does, and only at 3.67 eV do they all. The first polarisation lies at 42° from a and the last at 37° from a, 63° apart. In between, the strongest absorption falls back to 0.00 per μm, at 3.08 eV.", "Up to 9 eV, the mean ε₂, smoothed by 0.1 eV, has peaks of 5.4 at 4.0 eV, 3.1 at 5.4 eV and 6.3 at 6.2 eV.", "The mean index rises by 0.0514 from 656 to 486 nm, for an Abbe number of 14.7, which doesn't count, since the crystal absorbs at or near those wavelengths.", "Sunlight (AM1.5G) offers 8.6 mA/cm² above the band gap of 2.32 eV, of which a film 500 nm thick on a mirror, with no reflection at its front, absorbs 2.4. With only the radiative loss of a perfect absorber with that gap, a film's efficiency would be 4.3%. That is as uncertain as the absorption near the edge.", "The shift exceeds the gap that it corrects, so the strength of the absorption near the edge is uncertain. Where that absorption is strong, the index is uncertain too, even at long wavelengths. In a magnet one shift for all transitions is crude, and those within an ion's own shell, which colour many such crystals, are missing.", "A weaker band lies below the main absorption, and the onset at 1 per μm may be either's.", "The remaining notes are on the crystal's structure and ground state.", "Started from a learned potential's guess instead, DFT relaxes the crystal into another form, with space group P-1 and 14.66 Å³ per atom, which is 10 meV per atom lower, and which the energy above the hull doesn't count.", "Without a U, the gap in r²SCAN of a compound with moments on an open d shell can be several times too narrow."]}, "run_times": {"this_property": ["HSE06 single point with band energies (24 atoms, 3×3×3 k-mesh, bands at 7 k-points, spin-polarised): 82 s on 16 vCPUs (Intel Xeon).", "r²SCAN single point with independent-particle optics (24 atoms, 128 k-points, 179 bands, k·p interpolation between the k-points, spin-polarised): 3.8 min on 16 vCPUs (Intel Xeon).", "r²SCAN single point with independent-particle optics (24 atoms, 128 k-points, 1 k-point for the optics, 32 empty bands, spin-polarised): 2.1 min on 16 vCPUs (Intel Xeon).", "Together these used 1.9 vCPU-hours."]}}